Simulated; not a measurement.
{"step": "Al(CH3)2* → Al(CH3)* + CH3*", "face": "Al₃Ti(110)", "about": "Part of a network of reactions for the thermal atomic layer deposition of Al3Ti on itself. The slab was cut from the crystal at rev-vdW-DF2's lattice (a = 3.833, c = 8.610 Å), and is 8.1 Å thick, with its lowest 57% of atoms held and Al outermost. In rev-vdW-DF2 it had the lowest surface energy of 23 endings of 9 low-index faces that aren't polar, each in its smallest cell, at chemical potentials midway between those of the film's equilibria with its two neighbouring solids. In rev-vdW-DF2's tests of this slab with Cl, CO and an adatom, a finer k-mesh than the energies' moved an energy of adsorption by up to 0.03 eV (1.9%), a wider cell (where the site was the same) by 0.007 eV (0.5%), and more held layers by 0.07 eV (4.5%), where the percentages are of those energies' mean size.", "method": "Plane-wave PAW DFT in our DFT code. rev-vdW-DF2 made the structures and vibrations, from starts that learned potentials proposed, and r²SCAN+rVV10, optB88-vdW and RPBE are single points on those structures. optB88-vdW is close kin to rev-vdW-DF2, so their agreement shows little, and RPBE has no dispersion, so it binds large fragments too weakly. A star marks what is adsorbed. Each fragment is alone in its cell on a clean face, where a film that grows is crowded and rough. Energies are electronic, with no zero-point energy unless they say so. The slab is Al66Ti18, with its lowest 48 atoms held, in a cell of 1.40 nm² by 25 Å, with a dipole correction. Its k-mesh is 2×2 shifted for structures and 3×3 shifted for energies, which are extrapolated from a Gaussian smearing of 0.2 eV. Each energy had a search for lower electronic states. rev-vdW-DF2's also tested for a magnet, and the other methods have spin only where it found one. Wavenumbers are with the slab held still, so by the reduced mass the stretch of a bond to one of its atoms is too low, by up to about half where that atom is much the lighter. Reactants and products are each at their lowest found, and apart, from runs that aren't among those timed here. Atoms count as bonded within 1.22 times the sum of their covalent radii plus 0.1 Å, and hollows of different stacking aren't told apart.", "search": "The learned potential PET-MAD began 18 scans and 40 guesses with the bonds half made, and refined the lowest, which it also tried at 24 other places. Another learned potential climbed from 32 copies of the lowest tops. DFT tried 4 of the lowest paths, and a lower one may exist. Moves between sites and conformers are taken to be faster than the step. One calculator jumped between all these structures, which is the likely cause of any warning on its trajectory's energy.", "known_errors": ["Against 15 barriers of small molecules on Ru, Rh, Ir and NiAl, derived from measurements (three are those of functionals that match molecular beams, one of them RPBE), the mean absolute error was 0.41 eV (46% of the mean size) in rev-vdW-DF2, 0.50 (55%) in r²SCAN+rVV10, 0.35 (39%) in optB88-vdW and 0.16 (18%) in RPBE. On average rev-vdW-DF2 put the 7 from the gas 0.56 eV (77%) too low, the 5 splittings on the surface 0.29 eV (31%) too low and the 3 recombinations 0.28 eV (22%) too high. In rev-vdW-DF2, 29 differences between them of over 0.2 eV (0.87 on average) were 58% off, and 86% had the right sign. So rev-vdW-DF2 missed our pass mark (0.2 eV and 25%, with differences under 50% off and 85% right in sign). RPBE met it. Trends between faces are barely tested. No measured case had a halogen, a precursor or a large ligand, or was on Mo or a silicide.", "In all 26 whole reactions that were checked against tabulated enthalpies (of metal halides, carbonyls and RuO₄), all four methods put the way from the gaseous precursor to the film too far uphill, by a mean 1.6 to 1.9 eV a molecule (47% to 57% of the mean size). Their spread doesn't show this error, and how it's shared among the steps is unknown.", "A random 162 steps were searched again on PET-MAD alone, about three times as hard and from another seed. In rev-vdW-DF2 its top was over 0.1 eV lower (about 14% of a typical barrier) in 24, and that much higher in 11. Only 10 of the lower ones were converged saddles that lead to the products, and those were at most 0.5 eV lower.", "As a test of the program alone, VASP made r²SCAN+rVV10 single points on the same structures for 1099 steps of smaller fragments without spin. Its barriers differed from our DFT code's by a mean 0.004 eV (0.6% of their mean size), and by at most 0.03."], "outcome": "On the lowest proposed path DFT found no saddle, and its start relaxed straight to the products. The top is no stationary point: DFT relaxed it with its reacting coordinates held where PET-MAD's path was highest, and with springs on any other bond within the adsorbate that was about to part.", "reaction_energy_eV": {"rev-vdW-DF2": 0.07, "r²SCAN+rVV10": 0.09, "optB88-vdW": 0.07, "RPBE": -0.04, "range": "0.13 eV, of values near zero (0.02 eV without RPBE)", "signs": "differ, but only by RPBE's"}, "in_rev-vdW-DF2": {"apart": {"Al(CH3)2*": "Al to 4 Al and 1 Ti", "Al(CH3)*": "Al to 4 Al and 1 Ti", "CH3*": "C to 1 Al"}, "along_the_path": {"top": {"eV_against_the_top_on_the_structures_mesh": 0.0, "parting_Al1–C6_Å": 2.51, "bonded": "Al to 4 Al and 1 Ti; C to 1 Al"}, "after": {"eV_against_the_top_on_the_structures_mesh": -0.08, "parting_Al1–C6_Å": 3.21, "bonded": "Al to 4 Al and 1 Ti; C to 1 Al"}}, "at_the_top": {"bonds_to_the_slab_Å": {"Al1–Ti(s)": [2.62], "Al1–Al(s)": [2.7, 2.85, 2.99, 3.08], "C6–Al(s)": [2.09]}, "own_bonds_Å": {"Al1–C2": 1.97, "C2–H3": 1.1, "C2–H4": 1.1, "C2–H5": 1.1, "Al1–C6": 2.51, "C6–H7": 1.1, "C6–H8": 1.1, "C6–H9": 1.1}, "bader_charge_e": -0.66, "bader_charges_e": {"Al1": 0.84, "C2": -0.71, "H3": -0.01, "H4": 0.0, "H5": 0.0, "C6": -0.81, "H7": 0.0, "H8": 0.0, "H9": 0.02}, "work_function_eV": {"clean": 4.3, "with_it": 4.16}, "d_band_centre_of_the_bonded_atoms_when_clean_eV": 1.23, "largest_move_of_a_slab_atom_Å": 0.23, "wavenumbers_cm-1": "34i 52 84 100 112 151 171 207 237 399 545 612 616 623 660 1173 1179 1383 1388 1394 1404 2902 2921 2962 2990 2999 3003", "structure_Å": "Al1 0.00 0.00 1.33; C2 -0.50 0.60 3.14; H3 -1.07 1.53 3.09; H4 -1.11 -0.15 3.67; H5 0.40 0.79 3.75; C6 1.34 -1.89 2.29; H7 2.04 -1.16 2.74; H8 0.43 -1.92 2.90; H9 1.81 -2.88 2.43; Ti(s) -0.08 0.16 -1.28; Al(s) -1.47 -2.01 -0.06; Al(s) 1.31 2.32 -0.02; Al(s) 1.35 -2.06 0.21; Al(s) -1.45 2.33 -0.06"}}, "notes": ["Another path has a saddle in rev-vdW-DF2, at +0.12 eV from this top.", "In rev-vdW-DF2, r²SCAN+rVV10 the top lies below the reactants or the products, so the barrier is only the rise to the higher of those."], "run_times": ["a search for a fragment's poses with the learned potential PET-MAD (93 atoms): 332 s on 16 vCPUs (AMD EPYC).", "a search for a step's saddles with the learned potential PET-MAD (93 atoms): 519 s on 16 vCPUs (AMD EPYC).", "rev-vdW-DF2 search for a saddle and its ends in our DFT code, with the learned potential PET-MAD choosing the steps, 2 runs (93 atoms): 263 to 680 s each on 16 vCPUs (AMD EPYC).", "rev-vdW-DF2 relaxation of a slab in our DFT code (84 atoms): 22 s on 16 vCPUs (AMD EPYC).", "rev-vdW-DF2 single point on a slab in our DFT code, with a search for lower electronic states, 3 runs (84 to 93 atoms): 16 to 231 s each on 16 vCPUs (AMD EPYC).", "r²SCAN+rVV10 single point on a slab in our DFT code, with a search for lower electronic states, 2 runs (84 to 93 atoms): 87 to 93 s each on 16 vCPUs (AMD EPYC).", "optB88-vdW single point on a slab in our DFT code, with a search for lower electronic states, 2 runs (84 to 93 atoms): 23 to 54 s each on 16 vCPUs (AMD EPYC).", "RPBE single point on a slab in our DFT code, with a search for lower electronic states, 2 runs (84 to 93 atoms): 21 to 41 s each on 16 vCPUs (AMD EPYC).", "searches for saddles and their ends with a learned potential, and not DFT (93 atoms): 43 s on one shared H100.", "rev-vdW-DF2 force constants of an adsorbate by finite differences in our DFT code, 2 runs (93 atoms): 278 to 314 s each on 16 vCPUs (AMD EPYC)."]}